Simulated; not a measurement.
{"formula": "C10H8O5", "space_group": "P-1", "property": "relaxed structure and formation energy", "method": {"name": "r²SCAN+rVV10", "program": "dft", "known_error": "On molecular and organic crystals with hydrogen in our tests, none with a Hubbard U, it put 14 formation energies 0.1 eV per atom below their measured enthalpies, and made volumes 5% too small, on average. Its competing phases and elements may have used any of our builds. Put on one zero, their energies agreed within 0.13 meV per atom in nine of ten, but about one magnetic run in fifty ended in another state."}, "notes": ["A learned potential took the relaxation's first steps, and DFT finished it. No distortion of lower symmetry was looked for, except any that an order of spins or orbitals brings, so the crystal may be unstable against one.", "The hull is built from a list of measured and predicted phases of these elements, in the same method. Most of those were relaxed by a learned potential and then loosely by DFT, which in a few left the potential's cell as it was.", "The formation energy leaves out zero-point energy, which matters with so much hydrogen.", "The cohesive energy is relative to free atoms, and not to free molecules.", "An organic compound can lie far above the hull and still keep, since its bonds change only over high barriers.", "The groups are judged by their atoms' distances, and leave out bonds to metals.", "A label such as C1 counts that element's sites, in the structure's order.", "The formation energy is relative to graphite, H₂ molecules and O₂ molecules.", "Our list of phases has no other structure of this formula, so none was compared.", "In a crystal of molecules, the gap in r²SCAN+rVV10 was typically 35 to 45% narrower than by G₀W₀ in our tests."], "structure": {"cell": {"a": 3.579, "b": 9.751, "c": 13.231, "alpha": 92.53, "beta": 95.18, "gamma": 104.15}, "sites": [["C", "2i", -0.0054, 0.0989, 0.3301], ["C", "2i", 0.0362, 0.2298, 0.3834], ["C", "2i", 0.0658, 0.9518, 0.1793], ["C", "2i", 0.0783, 0.7634, 0.5171], ["C", "2i", 0.1095, 0.0929, 0.2325], ["C", "2i", 0.1781, 0.7571, 0.4328], ["C", "2i", 0.1948, 0.3544, 0.3373], ["C", "2i", 0.267, 0.2167, 0.1869], ["C", "2i", 0.3098, 0.3474, 0.2396], ["C", "2i", 0.5071, 0.5218, 0.8077], ["H", "2i", 0.0434, 0.372, 0.9397], ["H", "2i", 0.1235, 0.9986, 0.6349], ["H", "2i", 0.1992, 0.8543, 0.0653], ["H", "2i", 0.2449, 0.6478, 0.9769], ["H", "2i", 0.2321, 0.4562, 0.3783], ["H", "2i", 0.2651, 0.7508, 0.3582], ["H", "2i", 0.3539, 0.211, 0.1111], ["H", "2i", 0.369, 0.3188, 0.7864], ["O", "2i", 0.1569, 0.6978, 0.0318], ["O", "2i", 0.1073, 0.1571, 0.785], ["O", "2i", 0.23, 0.955, 0.0948], ["O", "2i", 0.3508, 0.5225, 0.8867], ["O", "2i", 0.5193, 0.4047, 0.7568]], "relaxed_in": "r²SCAN+rVV10", "before_relaxation": {"source": "a measured one from the Crystallography Open Database", "space_group": "P-1", "cell": {"a": 3.679, "b": 9.529, "c": 13.747, "alpha": 91.61, "beta": 92.25, "gamma": 100.28}, "sites": [["C", "2i", 0.0013, 0.1, 0.3315], ["C", "2i", 0.0477, 0.2295, 0.3844], ["C", "2i", 0.0634, 0.9531, 0.1838], ["C", "2i", 0.0758, 0.764, 0.5182], ["C", "2i", 0.119, 0.0943, 0.2375], ["C", "2i", 0.1779, 0.7541, 0.4381], ["C", "2i", 0.2153, 0.3535, 0.3408], ["C", "2i", 0.2884, 0.2176, 0.1943], ["C", "2i", 0.3356, 0.3477, 0.2465], ["C", "2i", 0.4786, 0.5216, 0.8005], ["H", "2i", 0.0545, 0.3888, 0.944], ["H", "2i", 0.1125, 0.9852, 0.6396], ["H", "2i", 0.181, 0.8549, 0.0678], ["H", "2i", 0.2055, 0.663, 0.9721], ["H", "2i", 0.2475, 0.4425, 0.3758], ["H", "2i", 0.2598, 0.7461, 0.3738], ["H", "2i", 0.3713, 0.2133, 0.1299], ["H", "2i", 0.3831, 0.3169, 0.7762], ["O", "2i", 0.0901, 0.7004, 0.0225], ["O", "2i", 0.1113, 0.1537, 0.782], ["O", "2i", 0.2139, 0.9562, 0.0994], ["O", "2i", 0.3326, 0.523, 0.8782], ["O", "2i", 0.4855, 0.4042, 0.749]]}}, "values": {"formation_energy_eV_per_atom": -0.407, "energy_above_hull_meV_per_atom": 240, "cohesive_energy_eV_per_atom": 5.19, "band_gap_eV": 3.2, "gap_is_direct": true, "least_direct_gap_eV": 3.2, "density_g_per_cm3": 1.55, "volume_Å3_per_atom": 9.67, "magnetic_order": "none", "covalent_groups_of_non_metals_per_formula_unit": {"C10H6O4": 1, "H2O": 1}, "dimensions_of_bonding": 0, "is_polar": false, "nearest_neighbours_Å": {"H–O": 0.97, "C–H": 1.06, "C–C": 1.21, "C–O": 1.23}, "neighbours": {"C1, C7 and C8": "1 H at 1.08 Å and 2 C at 1.39 to 1.40 Å (C–C–C 119 to 120°)", "C2, C5 and C9": "3 C at 1.39 to 1.48 Å", "C3 and C10": "2 O at 1.23 to 1.31 Å (123 to 124° apart) and 1 C at 1.48 Å", "C4": "2 C at 1.21 and 1.42 Å (179° apart)", "C6": "1 H at 1.06 Å and 1 C at 1.21 Å", "H1 and H4": "1 O at 0.97 to 0.98 Å, facing 1 O at 1.80 to 1.82 Å (O–H···O 168 to 169°)", "H2, H5, H6 and H7": "1 C at 1.06 to 1.08 Å", "H3 and H8": "1 O at 1.00 to 1.02 Å, facing 1 O at 1.54 to 1.62 Å (O–H···O 156 to 174°)", "O1": "2 H at 0.97 and 0.98 Å (107° apart)", "O2 and O4": "1 C at 1.23 Å", "O3 and O5": "1 H at 1.00 to 1.02 Å and 1 C at 1.31 Å"}, "lowest_mixture_of_other_formulas": [{"formula": "H2O", "space_group": "R-3", "share_of_atoms": 0.522, "formation_energy_eV_per_atom": -1.067, "structure_is_from": "the Materials Project"}, {"formula": "C", "share_of_atoms": 0.413}, {"formula": "CO2", "space_group": "Pa-3", "share_of_atoms": 0.065, "formation_energy_eV_per_atom": -1.384, "structure_is_from": "the Materials Project"}], "energy_above_that_mixture_meV_per_atom": 240}, "measured": ["Measured at 150 K: a = 3.679 Å, b = 9.529 Å, c = 13.747 Å, α = 91.61°, β = 92.25° and γ = 100.28° (Knichal et al., Crystal Growth & Design, 2015; COD 4512498). The relaxed volume is 6.0% smaller. In the measured cell, the relaxed fractional coordinates put every atom within 0.28 Å of its measured place.", "Measured: volume 10.29 Å³/atom (150 K, diffraction)."], "notes_on_the_results": {"notes": ["Its volume ends 6% smaller than in the measured structure from which it began. The calculation leaves out thermal and zero-point expansion.", "The strongest bonds, judged by their lengths, form separate C₁₀H₆O₄ and H₂O groups, and the shortest contact between those is H–O at 1.54 Å. Between atoms other than H it is O–O at 2.55 Å.", "Without a learned potential's first steps, DFT ends in a similar structure, which isn't clearly lower.", "No moments survive from a start with parallel spins.", "The band gap is direct, at the zone-boundary point k = (0, 0.5, 0). The valence bands are as high at Γ, to within 0.01 eV. Here k is in the reciprocal axes of the conventional cell."]}, "run_times": {"relaxation_and_ground_state": ["The learned potential PET-MAD, first guess at the structure, which DFT may not use (46 atoms): 49 s on 4 vCPUs (AMD EPYC).", "r²SCAN+rVV10 single point, 2 runs (46 atoms, 20 k-points, spin-polarised): 13 s each on 16 vCPUs (AMD EPYC).", "r²SCAN+rVV10 relaxation, 7 runs (46 atoms): from 7 s (16 k-points, 2 steps) to 53 s (24 k-points, 18 steps) on 16 vCPUs (AMD EPYC), summing to 2.7 min.", "r²SCAN+rVV10 single point with band energies, 2 runs (46 atoms, 24 k-points): 10 s (bands at 14 k-points) and 19 s (bands at 105 k-points) on 16 vCPUs (AMD EPYC).", "Together these used 61 vCPU-minutes."]}}